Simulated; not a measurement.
{"material": "amorphous SiO₂/largely crystalline HfO₂ with an oxide layer of W, at 3.6×10¹⁴ cations/cm²", "family": "thinner and thicker dipole layers between amorphous silica and largely crystalline hafnia", "design": {"dopant": "W", "codopant": null, "share": 50, "cations": 4}, "added_cations_1e14_per_cm2": {"W": 3.63}, "method": "Learned potentials made this structure. NEP89 quenched the two films, and PET-MAD relaxed them, and then, with every mass set to 25 u, melted the middle of the stack at 5000 K, held it at 3200 K for 4.5 ps, cooled it to 1400 K in 9 ps and then to 100 K, and relaxed it. r²SCAN at 500 eV (PAW, Γ point, dipole correction) then relaxed it for up to 12 steps, towards 0.12 eV/Å. Atoms tagged 0 stayed where the potentials put them, and those tagged 2 moved as one body. The undoped stacks' and crystalline oxides' values were calculated beforehand in the DFT code, with the same PAW files. A threshold shift is the vacuum step of a blank, which is the same stack with a layer of HfO₂, less this stack's. The blank's layer has as many cations as this one. What HSE06 adds to the blank is taken from a blank with eight. No cell was tested for whether bonds still join the silica to the hafnia.", "check_against_measurements": "At this dose the method failed its check. With La, Al and Y, mean shifts from the blank were 0.165 V off, where predicting no shift gives 0.166, though the three came out in the measured order. From the stack with no layer, which wasn't the check's zero, they were 0.05 V off. The measured values were interpolated or scaled from other doses, and the other elements and quantities are unchecked at this one. No measured shift was compared for W.", "limits": "There is no silicon channel, gate metal or fixed charge, and the layer was put at the interface by hand. The potentials have no explicit long-range electrostatics. PET-MAD's energies favour large dipoles more than r²SCAN's do, so it probably exaggerates differences between layers. The slab's free faces can set its gap. The melt's height is fixed by an assumed volume for each oxide, which the added thickness mostly repeats.", "note": "This is one small glass. Its step scatters from glass to glass by 0.6 to 1.2 V, depending on the layer, so only the mean of many is a prediction. A state's shares are as the DFT code divides it among the atoms, and another division would give other shares.", "zero_of_the_shifts": "The blank only adds HfO₂ to HfO₂, which should shift nothing, yet its vacuum step lies 0.21 ± 0.05 V from that of the stack with no layer, for an unknown cause. So the zero of these shifts is unsure by about that much, and those from the blank were mostly more negative than the measured ones. This layer's mean shift is negative from the blank and positive from the stack with no layer, so the calculation doesn't show which way it moves a threshold.", "threshold_shift_of_all_cells_V": {"mean": -0.189, "standard_error": 0.075, "cells": 126, "mean_from_the_stack_with_no_layer": 0.023}, "r2SCAN": {"vacuum_step_hafnia_less_silica_eV": -1.68, "slab_gap_eV": 2.58, "highest_filled_state_shares": {"O": 0.96, "Si": 0.0, "Hf": 0.04, "W": 0.0}, "lowest_empty_state_shares": {"O": 0.36, "Si": 0.0, "Hf": 0.06, "W": 0.58}, "threshold_shift_V": 0.252, "largest_force_left_eV_per_angstrom": 0.106, "dopants": {"W": {"effective_coordination_number": 4.52, "oxygen_bond_angstrom": 1.838, "share_of_its_oxygens_on_Si": 0.15, "share_of_its_oxygens_on_Hf": 0.65}}, "Si_O_Si_bridges": 44, "oxygens_on_one_Si": 8, "O_O_bonds": 0}, "structure_from_the_learned_potentials": {"cell_angstrom": [10.5, 10.5, 29.0], "elements": "O O O O O Si Si O O O O O O O Si O O Si O O O Si Si Si Si O O Si O O O Si O Si O O O O O O O Si O O O Si O Si O O Si Si O O Si O Si O O Si Si O O O Si O Si O O Si O Si O O O O Hf Hf O Hf Hf O O O O O O O O Hf O O Hf Hf O Hf O Hf Hf O O O Hf O Hf Hf O Hf O Hf O O O O Hf O Hf Hf O Hf O Hf O Hf O O O O O O O O O O O O O O O Hf Hf Hf O O O O W O W O O O O O O W O W O O", "tags": "0001000011000001111000010111010011111001001001101011111011010011100111102112122122111112222121222111112112221121221212221112111222121122212121121111111111111111", "positions_angstrom": [[8.595, 2.858, 5.37], [7.49, 2.323, 7.681], [4.572, 2.184, 7.965], [3.935, 6.496, 12.143], [8.938, 7.068, 8.622], [7.246, 3.088, 6.272], [4.482, 1.883, 6.376], [7.182, 4.684, 6.554], [7.46, 3.774, 12.073], [4.914, 0.184, 9.551], [0.291, 10.341, 8.035], [3.583, 8.041, 5.918], [9.866, 8.601, 6.329], [5.073, 6.066, 6.483], [10.054, 2.414, 5.972], [9.938, 4.713, 11.991], [2.012, 4.846, 12.12], [4.703, 1.794, 9.54], [3.34, 2.113, 10.406], [5.875, 2.416, 5.692], [7.478, 7.368, 6.52], [3.532, 6.531, 6.522], [8.811, 2.454, 8.603], [4.659, 7.853, 11.774], [6.568, 6.095, 7.057], [8.538, 4.181, 9.131], [2.525, 10.179, 10.524], [5.554, 1.943, 14.729], [2.935, 6.519, 8.043], [3.53, 4.948, 10.002], [10.207, 0.818, 5.635], [3.209, 9.513, 6.506], [4.714, 4.051, 12.185], [10.195, 8.56, 11.717], [0.429, 9.466, 12.813], [0.974, 1.545, 11.738], [9.008, 1.184, 9.561], [2.65, 5.409, 5.709], [6.499, 6.269, 8.678], [5.896, 2.472, 10.429], [4.184, 0.282, 6.131], [2.167, 3.931, 6.25], [0.973, 5.503, 9.813], [8.343, 9.506, 8.147], [10.048, 2.59, 7.583], [8.041, 5.788, 9.266], [5.976, 2.021, 13.172], [9.527, 10.202, 9.045], [7.938, 6.212, 10.802], [0.786, 3.398, 5.546], [3.555, 5.027, 11.625], [2.481, 1.098, 11.352], [10.038, 9.326, 10.294], [4.332, 8.248, 10.243], [0.701, 5.548, 11.432], [2.064, 4.099, 7.884], [3.712, 9.587, 9.587], [4.052, 9.027, 12.721], [1.741, 9.798, 5.911], [8.597, 4.594, 12.91], [8.673, 8.107, 7.353], [3.147, 9.31, 8.108], [0.48, 7.136, 11.698], [6.215, 7.755, 12.109], [7.675, 7.107, 12.118], [3.262, 2.797, 5.845], [2.335, 5.307, 8.955], [8.68, 8.345, 12.235], [2.996, 0.871, 12.91], [6.006, 3.098, 11.938], [6.757, 2.294, 15.771], [0.245, 10.005, 6.445], [3.965, 2.731, 23.563], [9.935, 1.202, 14.732], [2.46, 9.761, 19.978], [1.523, 2.73, 23.624], [8.919, 0.962, 19.447], [2.673, 4.48, 23.198], [9.173, 7.979, 21.609], [0.931, 2.482, 18.084], [0.084, 6.229, 22.099], [9.214, 9.735, 23.559], [5.02, 6.2, 19.904], [2.589, 2.843, 19.316], [5.118, 0.382, 14.977], [7.565, 0.897, 17.877], [10.344, 2.534, 19.919], [9.213, 2.734, 23.562], [6.772, 2.732, 23.616], [2.672, 0.979, 23.197], [6.453, 0.982, 21.798], [7.972, 6.19, 19.334], [7.919, 4.481, 23.19], [3.794, 4.623, 19.415], [1.523, 9.728, 23.622], [0.086, 2.731, 22.093], [9.175, 0.988, 21.606], [0.918, 0.652, 13.559], [3.72, 1.092, 19.491], [2.276, 0.673, 17.973], [3.166, 5.329, 14.979], [7.978, 6.048, 13.297], [2.672, 7.978, 23.199], [7.67, 8.135, 17.775], [1.103, 6.39, 18.366], [5.334, 6.232, 22.089], [6.448, 4.482, 21.799], [7.919, 7.981, 23.191], [2.502, 6.312, 19.779], [6.368, 2.616, 18.174], [3.925, 0.982, 21.612], [10.337, 6.379, 19.971], [6.772, 6.232, 23.615], [3.966, 9.734, 23.569], [8.941, 7.987, 19.517], [3.924, 7.986, 21.612], [3.883, 7.922, 19.473], [7.922, 0.982, 23.189], [1.201, 0.981, 21.808], [0.088, 9.729, 22.092], [5.066, 0.943, 18.016], [9.055, 4.347, 19.358], [5.094, 2.774, 19.893], [5.335, 2.731, 22.09], [8.944, 3.874, 14.304], [7.8, 2.704, 19.675], [9.512, 2.835, 17.373], [1.199, 4.482, 21.812], [1.525, 6.229, 23.63], [3.968, 6.232, 23.566], [10.395, 9.736, 20.022], [6.773, 9.732, 23.617], [6.576, 6.196, 15.931], [5.04, 9.771, 19.99], [9.17, 4.488, 21.607], [3.921, 4.486, 21.609], [9.214, 6.231, 23.571], [0.415, 4.509, 18.418], [1.201, 7.976, 21.81], [6.311, 9.72, 18.355], [5.334, 9.732, 22.093], [8.787, 2.469, 15.616], [10.428, 0.54, 18.01], [6.45, 7.983, 21.8], [7.81, 9.709, 19.793], [4.338, 2.901, 15.133], [1.234, 9.692, 18.607], [10.464, 8.231, 18.123], [7.646, 6.262, 17.264], [4.08, 8.384, 15.33], [2.131, 10.226, 15.002], [5.043, 8.27, 17.953], [4.757, 3.91, 17.583], [7.467, 4.389, 17.818], [1.859, 3.112, 16.319], [3.767, 9.752, 14.394], [2.311, 8.266, 17.982], [3.35, 4.139, 16.177], [9.319, 6.131, 16.776], [2.779, 5.287, 17.61]]}, "structure_after_r2SCAN": {"cell_angstrom": [10.5, 10.5, 29.0], "elements": "O O O O O Si Si O O O O O O O Si O O Si O O O Si Si Si Si O O Si O O O Si O Si O O O O O O O Si O O O Si O Si O O Si Si O O Si O Si O O Si Si O O O Si O Si O O Si O Si O O O O Hf Hf O Hf Hf O O O O O O O O Hf O O Hf Hf O Hf O Hf Hf O O O Hf O Hf Hf O Hf O Hf O O O O Hf O Hf Hf O Hf O Hf O Hf O O O O O O O O O O O O O O O Hf Hf Hf O O O O W O W O O O O O O W O W O O", "tags": "0001000011000001111000010111010011111001001001101011111011010011100111102112122122111112222121222111112112221121221212221112111222121122212121121111111111111111", "positions_angstrom": [[8.595, 2.858, 5.37], [7.49, 2.323, 7.681], [4.572, 2.184, 7.965], [3.819, 6.585, 12.086], [8.938, 7.068, 8.622], [7.246, 3.088, 6.272], [4.482, 1.883, 6.376], [7.182, 4.684, 6.554], [7.446, 3.754, 12.038], [4.907, 0.206, 9.569], [0.291, 10.341, 8.035], [3.583, 8.041, 5.918], [9.866, 8.601, 6.329], [5.073, 6.066, 6.483], [10.054, 2.414, 5.972], [9.934, 4.673, 11.977], [1.999, 4.842, 12.117], [4.676, 1.809, 9.53], [3.306, 2.114, 10.392], [5.875, 2.416, 5.692], [7.478, 7.368, 6.52], [3.532, 6.531, 6.522], [8.811, 2.454, 8.603], [4.664, 7.879, 11.742], [6.568, 6.095, 7.057], [8.542, 4.172, 9.127], [2.516, 10.158, 10.506], [5.466, 2.03, 14.597], [2.935, 6.519, 8.043], [3.523, 4.951, 10.0], [10.207, 0.818, 5.635], [3.209, 9.513, 6.506], [4.735, 4.152, 12.164], [10.164, 8.532, 11.706], [0.412, 9.433, 12.801], [0.927, 1.513, 11.682], [9.009, 1.182, 9.559], [2.65, 5.409, 5.709], [6.499, 6.269, 8.678], [5.86, 2.546, 10.364], [4.184, 0.282, 6.131], [2.167, 3.931, 6.25], [0.969, 5.493, 9.806], [8.343, 9.506, 8.147], [10.048, 2.59, 7.583], [8.046, 5.779, 9.254], [5.854, 2.004, 13.036], [9.527, 10.202, 9.045], [7.966, 6.185, 10.794], [0.786, 3.398, 5.546], [3.533, 5.08, 11.618], [2.439, 1.083, 11.307], [10.021, 9.316, 10.293], [4.382, 8.264, 10.203], [0.683, 5.526, 11.422], [2.064, 4.099, 7.884], [3.723, 9.593, 9.577], [4.141, 9.124, 12.652], [1.741, 9.798, 5.911], [8.593, 4.539, 12.893], [8.673, 8.107, 7.353], [3.147, 9.31, 8.108], [0.445, 7.111, 11.684], [6.198, 7.653, 12.098], [7.675, 7.058, 12.114], [3.262, 2.797, 5.845], [2.335, 5.307, 8.955], [8.652, 8.321, 12.232], [2.951, 0.873, 12.874], [5.974, 3.144, 11.871], [6.67, 2.544, 15.551], [0.245, 10.005, 6.445], [4.11, 3.14, 23.219], [9.864, 1.144, 14.689], [2.609, 10.157, 19.632], [1.668, 3.139, 23.28], [9.077, 1.39, 19.081], [2.818, 4.888, 22.854], [9.318, 8.388, 21.265], [1.067, 2.898, 17.769], [0.229, 6.638, 21.755], [9.359, 10.144, 23.216], [5.178, 6.604, 19.548], [2.711, 3.266, 18.995], [5.074, 0.467, 14.953], [7.763, 1.284, 17.409], [10.485, 2.955, 19.609], [9.358, 3.143, 23.218], [6.917, 3.141, 23.273], [2.817, 1.388, 22.853], [6.598, 1.391, 21.455], [8.165, 6.556, 18.944], [8.064, 4.89, 22.847], [3.937, 5.031, 19.078], [1.668, 10.137, 23.278], [0.231, 3.14, 21.75], [9.32, 1.397, 21.262], [0.849, 0.643, 13.508], [3.849, 1.5, 19.173], [2.429, 1.092, 17.664], [3.389, 5.561, 14.606], [7.987, 5.997, 13.289], [2.817, 8.387, 22.856], [7.794, 8.515, 17.466], [1.258, 6.786, 18.048], [5.479, 6.641, 21.745], [6.594, 4.891, 21.456], [8.065, 8.39, 22.848], [2.662, 6.691, 19.446], [6.44, 3.032, 17.833], [4.07, 1.391, 21.268], [10.519, 6.838, 19.643], [6.918, 6.641, 23.271], [4.111, 10.143, 23.225], [9.093, 8.379, 19.149], [4.069, 8.394, 21.268], [4.034, 8.328, 19.132], [8.067, 1.391, 22.845], [1.346, 1.39, 21.464], [0.233, 10.138, 21.749], [5.219, 1.34, 17.735], [9.147, 4.687, 18.985], [5.207, 3.195, 19.563], [5.48, 3.14, 21.746], [8.918, 3.76, 14.255], [7.885, 3.051, 19.341], [9.574, 3.144, 17.232], [1.344, 4.891, 21.468], [1.67, 6.638, 23.286], [4.113, 6.641, 23.222], [10.566, 10.123, 19.658], [6.918, 10.141, 23.273], [6.443, 6.634, 15.72], [5.199, 10.164, 19.653], [9.315, 4.896, 21.263], [4.066, 4.894, 21.266], [9.359, 6.64, 23.227], [0.467, 4.945, 18.027], [1.346, 8.385, 21.467], [6.461, 10.118, 18.003], [5.479, 10.141, 21.75], [8.742, 2.386, 15.618], [10.584, 0.93, 17.649], [6.595, 8.392, 21.456], [7.976, 10.146, 19.415], [4.236, 2.992, 14.962], [1.386, 10.083, 18.254], [10.6, 8.615, 17.744], [7.69, 6.649, 16.891], [3.971, 8.444, 15.213], [2.085, 10.295, 14.961], [5.18, 8.7, 17.612], [4.862, 4.277, 17.244], [7.565, 4.765, 17.468], [1.839, 3.54, 15.983], [3.727, 9.845, 14.307], [2.467, 8.645, 17.673], [3.424, 4.44, 15.867], [9.245, 6.549, 16.142], [2.888, 5.65, 17.262]]}, "run_times": ["melt and quench of 2 cells with the learned potential PET-MAD, 64 runs (160 atoms): 2,167 to 4,503 s each on 4 vCPUs (AMD EPYC, Intel Xeon).", "r²SCAN relaxation, 128 runs (160 atoms): 120 to 863 s each on 16 vCPUs (AMD EPYC, Intel Xeon).", "HSE06 single point, 4 runs (160 atoms): 440 to 1,287 s each on 16 vCPUs (AMD EPYC, Intel Xeon)."]}